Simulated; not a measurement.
{"material": "CuZn(110) on HfO₂(101) (tetragonal zirconia structure)", "family": "metal films on oxides and halides", "design": {"metal": "CuZn(110)", "substrate": "t-HfO2(101)"}, "interface": "CuZn(110) on HfO₂(101) (tetragonal zirconia structure)", "metal_structure": "caesium chloride", "model": "A clean film on a clean face, at 0 K. It is strained to a common cell with at least six of its atoms to a layer, and never to a smaller one or a multiple of that, even where the two lattices match, so it usually meets the face at many different sites. The work of adhesion is the work to part them, or twice the metal's surface energy if that is less. The contact angle follows from it by the Young–Dupré equation.", "method": "r²SCAN+rVV10 with PAW at 450 eV, in the DFT code. The learned potential PET-MAD searched for the face's reconstruction and the film's placing, and DFT relaxed the lowest that it found, with the ceramic's lower half held and the film's outer layers rigid. There is no dipole correction. Each material's crystal and surface energy, and an insulator's band edges, were calculated once beforehand, and aren't among this design's timed runs.", "check_against_measurements": {"summary": "The work of adhesion was compared with published wetting, mostly read at second hand (Harding 1970, Ogino 1973, Li 1992, Gladkikh 2015, and others). Nearly all is of liquid drops, whose works were divided by 0.78, the median ratio of the liquids' measured tensions to the calculated surface energies. On 46 pairs, changes were 0.73 J/m² off, against 0.84 for predicting none, but changes of substrate alone were no better than predicting none, and Fe, Co and Ni on silica came out about 1 J/m² too low. So the least change is supported only for a change of metal. A single contact angle, fitted to all pairs, does better, at 0.60. Pairs that reacted in the laboratory were left out, though some are allowed here, such as Ti on MgO. The angle was not scored, and the height and the barrier are unchecked. Three pairs that were found later, on Y₂O₃ and BaTiO₃, were missed by 0.4 to 0.6 J/m², and leave those figures nearly as they are. Only 16 of the listed crystals were compared, so the rest are unchecked, as are films of Sb, Bi and compounds.", "properties": {"work of adhesion": {"bar": "missed, with an error in a change of 0.73 J/m² where at most 0.45 was allowed, and 73% of signs right where 80% were needed", "least_change_taken_as_resolved": "0.8 J/m²"}}, "failed": {"a work of adhesion's change between two substrates": "an error in a change of 0.68 J/m², against a bar of 0.45 and 0.60 for predicting no change"}}, "known_limit": "The work to part is the strained film's, while the metal's surface energy is the unstrained one. The contact angle, the cap on the work of adhesion and any interface energy therefore mix the two, and may be biased where the strain changes the film's area by over 5%, as it does in this cell. The size of that bias wasn't calculated.", "warnings": ["The film is perfectly ordered, and none of its elements is let gather at a face. Its contact angle is only formal."], "work_of_adhesion_J_per_m2": 0.73, "work_to_part_J_per_m2": 0.73, "work_to_part_before_sides_relax_J_per_m2": 1.0, "work_to_part_by_PET_MAD_J_per_m2": 0.45, "given_back_as_sides_relax_J_per_m2": {"film": 0.16, "ceramic": 0.11}, "contact_angle_degrees": 123, "metal_surface_energy_J_per_m2": 1.61, "ceramic_surface_energy_mean_of_both_faces_J_per_m2": 1.57, "first_layer_above_highest_ceramic_atom_angstrom": 2.36, "first_layer_to_nearest_ceramic_atom": {"Cu–O": {"least_angstrom": 2.04, "mean_angstrom": 2.97, "film_atoms": 8, "film_atoms_near_the_least": 2, "near_means_within_angstrom": 0.35}, "Cu–Hf": {"least_angstrom": 3.25, "mean_angstrom": 3.63, "film_atoms": 8, "film_atoms_near_the_least": 3, "near_means_within_angstrom": 0.35}, "Zn–O": {"least_angstrom": 2.02, "mean_angstrom": 2.87, "film_atoms": 8, "film_atoms_near_the_least": 2, "near_means_within_angstrom": 0.35}, "Zn–Hf": {"least_angstrom": 3.39, "mean_angstrom": 3.56, "film_atoms": 8, "film_atoms_near_the_least": 7, "near_means_within_angstrom": 0.35}}, "in_the_top_angstrom_of_a_cell_of_the_bare_face": "2 O and 2 Hf", "area_angstrom2": 89.7, "film_principal_strains": [0.0013, -0.0623], "angle_as_laid_between_film_shortest_in_plane_bond_and_face_shortest_repeat_degrees": 41.4, "k_mesh": [3, 3, 1], "electron_barrier_with_HSE06_edges_eV": 2.29, "ceramic_HSE06_gap_on_its_mesh_eV": 6.36, "barrier_range_over_the_middle_atoms_eV": 0.31, "barrier_definition": "The bulk's HSE06 conduction edge, lined up on the electrostatic potential at the slab's middle atoms, less the slab's r²SCAN+rVV10 Fermi level. The range is the span of those atoms' line-ups. That span is between single sites of a thin, relaxed slab, and isn't the mean's error. In 173 test designs the innermost atoms alone moved the mean by at most about 0.25 eV.", "bulk_HSE06_and_r2SCAN_edges_seconds_on_16_CPUs": 11, "crystals": ["CuZn is indexed in Pm-3m, with a = 2.906 Å, as DFT relaxed it. It started from the Crystallography Open Database's entry 9008814, which PET-MAD relaxed first."], "structure_relaxed_by_PET_MAD": {"cell_angstrom": [[-6.285, 7.137, 0.0], [-6.285, -7.137, 0.0], [0.0, 0.0, 27.575]], "elements": ["O", "O", "O", "O", "O", "O", "O", "O", "Hf", "Hf", "Hf", "Hf", "Hf", "Hf", "Hf", "Hf", "O", "O", "O", "O", "O", "O", "O", "O", "O", "O", "O", "O", "O", "O", "O", "O", "Hf", "Hf", "Hf", "Hf", "Hf", "Hf", "Hf", "Hf", "O", "O", "O", "O", "O", "O", "O", "O", "O", "O", "O", "O", "O", "O", "O", "O", "Hf", "Hf", "Hf", "Hf", "Hf", "Hf", "Hf", "Hf", "O", "O", "O", "O", "O", "O", "O", "O", "Zn", "Zn", "Zn", "Zn", "Zn", "Zn", "Zn", "Zn", "Cu", "Cu", "Cu", "Cu", "Cu", "Cu", "Cu", "Cu", "Zn", "Zn", "Zn", "Zn", "Zn", "Zn", "Zn", "Zn", "Cu", "Cu", "Cu", "Cu", "Cu", "Cu", "Cu", "Cu", "Zn", "Zn", "Zn", "Zn", "Zn", "Zn", "Zn", "Zn", "Cu", "Cu", "Cu", "Cu", "Cu", "Cu", "Cu", "Cu", "Zn", "Zn", "Zn", "Zn", "Zn", "Zn", "Zn", "Zn", "Cu", "Cu", "Cu", "Cu", "Cu", "Cu", "Cu", "Cu"], "positions_angstrom": [[-7.322, -1.971, 5.5], [-7.322, -5.54, 5.5], [-7.322, 1.598, 5.5], [-7.322, 5.166, 5.5], [-4.501, 3.524, 5.749], [-4.501, -0.045, 5.749], [-10.786, -0.045, 5.749], [-4.501, -3.613, 5.749], [-8.534, -3.506, 6.448], [-2.248, 0.063, 6.448], [-8.534, 0.063, 6.448], [-8.534, 3.631, 6.448], [-5.469, 5.288, 6.359], [-5.469, 1.719, 6.359], [-5.469, -5.418, 6.359], [-5.469, -1.849, 6.359], [-9.366, -1.778, 7.045], [-3.081, 1.79, 7.045], [-9.366, 1.79, 7.045], [-3.081, -1.778, 7.045], [-6.664, -3.693, 7.266], [-0.379, -0.125, 7.266], [-6.664, -0.125, 7.266], [-6.664, 3.444, 7.266], [-5.237, 5.236, 8.417], [-5.237, 1.667, 8.417], [-5.237, -5.47, 8.417], [-5.237, -1.901, 8.417], [-8.788, -3.569, 8.719], [-2.503, 0.0, 8.719], [-8.788, 0.0, 8.719], [-8.788, 3.569, 8.719], [-6.492, -3.569, 9.303], [-0.207, -0.0, 9.303], [-6.492, 0.0, 9.303], [-6.492, 3.569, 9.303], [-9.635, -1.784, 9.303], [-3.35, 1.784, 9.303], [-9.635, 1.784, 9.303], [-3.35, -1.784, 9.303], [-7.346, -1.791, 9.967], [-7.338, -5.356, 9.966], [-7.351, 1.778, 9.964], [-7.353, 5.337, 9.965], [-4.629, 3.452, 10.2], [-4.626, -0.12, 10.194], [-10.898, -0.126, 10.202], [-4.629, -3.658, 10.212], [-9.454, -1.95, 11.386], [-3.181, 1.637, 11.348], [-9.477, 1.685, 11.366], [-3.186, -1.855, 11.384], [-6.792, -3.569, 11.691], [-0.468, -0.019, 11.624], [-6.736, -0.004, 11.636], [-6.758, 3.554, 11.666], [-4.479, 3.536, 12.238], [-4.436, -0.024, 12.23], [-10.74, -0.03, 12.233], [-4.457, -3.591, 12.25], [-7.58, -1.732, 12.208], [-7.606, -5.355, 12.196], [-7.617, 1.789, 12.223], [-7.59, 5.361, 12.188], [-5.353, 5.327, 12.84], [-5.348, 1.741, 12.823], [-5.354, -5.391, 12.813], [-5.349, -1.803, 12.857], [-8.934, -3.834, 13.224], [-2.516, -0.084, 13.179], [-8.835, -0.131, 13.11], [-8.868, 3.461, 13.155], [-11.477, 3.803, 15.743], [-9.177, 10.13, 15.177], [-8.352, 7.309, 15.124], [-12.346, 6.521, 15.649], [-16.232, 5.694, 15.812], [-13.059, 9.142, 15.626], [-10.74, 1.206, 15.693], [-7.56, 4.679, 15.806], [-9.107, 2.923, 15.121], [-13.122, 2.013, 15.766], [-6.061, 6.563, 15.852], [-9.962, 5.696, 15.981], [-13.862, 4.684, 15.888], [-10.714, 8.28, 15.839], [-14.661, 7.412, 15.067], [-11.461, 10.929, 15.902], [-9.496, 4.174, 17.835], [-13.482, 3.341, 17.943], [-12.754, 0.729, 17.939], [-10.325, 7.015, 17.993], [-14.299, 6.147, 17.841], [-11.056, 9.612, 17.954], [-15.04, 8.734, 17.366], [-11.911, 12.322, 17.922], [-11.121, 2.458, 17.958], [-8.761, 8.73, 17.286], [-8.026, 6.073, 17.861], [-11.902, 5.182, 17.864], [-15.786, 4.263, 17.825], [-12.694, 7.885, 17.934], [-16.654, 7.032, 17.957], [-13.429, 10.447, 17.93], [-11.512, 3.836, 20.02], [-9.155, 10.081, 20.02], [-8.369, 7.404, 20.02], [-12.297, 6.512, 20.02], [-16.226, 5.62, 20.02], [-13.083, 9.188, 20.02], [-10.726, 1.159, 20.02], [-7.583, 4.728, 20.02], [-9.155, 2.943, 20.02], [-13.083, 2.051, 20.02], [-6.012, 6.512, 20.02], [-9.94, 5.62, 20.02], [-13.869, 4.728, 20.02], [-10.726, 8.296, 20.02], [-14.654, 7.404, 20.02], [-11.512, 10.973, 20.02], [-9.548, 4.282, 22.075], [-13.476, 3.39, 22.075], [-12.69, 0.713, 22.075], [-10.333, 6.958, 22.075], [-14.262, 6.066, 22.075], [-11.119, 9.635, 22.075], [-15.047, 8.742, 22.075], [-11.905, 12.311, 22.075], [-11.119, 2.497, 22.075], [-8.762, 8.742, 22.075], [-7.976, 6.066, 22.075], [-11.904, 5.174, 22.075], [-15.833, 4.282, 22.075], [-12.69, 7.85, 22.075], [-16.618, 6.958, 22.075], [-13.476, 10.527, 22.075]]}, "structure_relaxed_by_DFT": {"cell_angstrom": [[-6.285, 7.137, 0.0], [-6.285, -7.137, 0.0], [0.0, 0.0, 27.575]], "elements": ["O", "O", "O", "O", "O", "O", "O", "O", "Hf", "Hf", "Hf", "Hf", "Hf", "Hf", "Hf", "Hf", "O", "O", "O", "O", "O", "O", "O", "O", "O", "O", "O", "O", "O", "O", "O", "O", "Hf", "Hf", "Hf", "Hf", "Hf", "Hf", "Hf", "Hf", "O", "O", "O", "O", "O", "O", "O", "O", "O", "O", "O", "O", "O", "O", "O", "O", "Hf", "Hf", "Hf", "Hf", "Hf", "Hf", "Hf", "Hf", "O", "O", "O", "O", "O", "O", "O", "O", "Zn", "Zn", "Zn", "Zn", "Zn", "Zn", "Zn", "Zn", "Cu", "Cu", "Cu", "Cu", "Cu", "Cu", "Cu", "Cu", "Zn", "Zn", "Zn", "Zn", "Zn", "Zn", "Zn", "Zn", "Cu", "Cu", "Cu", "Cu", "Cu", "Cu", "Cu", "Cu", "Zn", "Zn", "Zn", "Zn", "Zn", "Zn", "Zn", "Zn", "Cu", "Cu", "Cu", "Cu", "Cu", "Cu", "Cu", "Cu", "Zn", "Zn", "Zn", "Zn", "Zn", "Zn", "Zn", "Zn", "Cu", "Cu", "Cu", "Cu", "Cu", "Cu", "Cu", "Cu"], "positions_angstrom": [[-7.322, -1.971, 5.5], [-7.322, -5.54, 5.5], [-7.322, 1.598, 5.5], [-7.322, 5.166, 5.5], [-4.501, 3.524, 5.749], [-4.501, -0.045, 5.749], [-10.786, -0.045, 5.749], [-4.501, -3.613, 5.749], [-8.534, -3.506, 6.448], [-2.248, 0.063, 6.448], [-8.534, 0.063, 6.448], [-8.534, 3.631, 6.448], [-5.469, 5.288, 6.359], [-5.469, 1.719, 6.359], [-5.469, -5.418, 6.359], [-5.469, -1.849, 6.359], [-9.366, -1.778, 7.045], [-3.081, 1.79, 7.045], [-9.366, 1.79, 7.045], [-3.081, -1.778, 7.045], [-6.664, -3.693, 7.266], [-0.379, -0.125, 7.266], [-6.664, -0.125, 7.266], [-6.664, 3.444, 7.266], [-5.237, 5.236, 8.417], [-5.237, 1.667, 8.417], [-5.237, -5.47, 8.417], [-5.237, -1.901, 8.417], [-8.788, -3.569, 8.719], [-2.503, 0.0, 8.719], [-8.788, 0.0, 8.719], [-8.788, 3.569, 8.719], [-6.492, -3.569, 9.303], [-0.207, 0.0, 9.303], [-6.492, 0.0, 9.303], [-6.492, 3.569, 9.303], [-9.635, -1.784, 9.303], [-3.35, 1.784, 9.303], [-9.635, 1.784, 9.303], [-3.35, -1.784, 9.303], [-7.356, -1.791, 9.903], [-7.349, -5.36, 9.904], [-7.359, 1.778, 9.885], [-7.355, 5.341, 9.912], [-4.629, 3.463, 10.183], [-4.623, -0.115, 10.188], [-10.896, -0.115, 10.186], [-4.628, -3.658, 10.193], [-9.444, -1.94, 11.366], [-3.17, 1.656, 11.33], [-9.455, 1.686, 11.348], [-3.165, -1.877, 11.364], [-6.838, -3.566, 11.63], [-0.5, -0.013, 11.582], [-6.795, -0.0, 11.592], [-6.811, 3.55, 11.623], [-4.47, 3.532, 12.221], [-4.427, -0.025, 12.227], [-10.743, -0.032, 12.219], [-4.453, -3.596, 12.232], [-7.584, -1.726, 12.232], [-7.604, -5.342, 12.221], [-7.616, 1.797, 12.267], [-7.583, 5.378, 12.208], [-5.373, 5.324, 12.754], [-5.364, 1.74, 12.738], [-5.371, -5.387, 12.726], [-5.365, -1.802, 12.762], [-8.941, -3.827, 13.193], [-2.532, -0.091, 13.135], [-8.862, -0.134, 13.097], [-8.894, 3.432, 13.15], [-11.494, 3.806, 15.658], [-9.178, 10.126, 15.174], [-8.363, 7.334, 15.121], [-12.351, 6.529, 15.533], [-16.247, 5.687, 15.713], [-13.061, 9.15, 15.544], [-10.758, 1.2, 15.643], [-7.563, 4.702, 15.702], [-9.135, 2.952, 15.117], [-13.122, 2.016, 15.684], [-6.041, 6.542, 15.7], [-9.997, 5.709, 15.867], [-13.845, 4.685, 15.788], [-10.724, 8.287, 15.78], [-14.677, 7.423, 15.04], [-11.49, 10.946, 15.798], [-9.482, 4.183, 17.692], [-13.456, 3.344, 17.832], [-12.72, 0.717, 17.813], [-10.329, 7.009, 17.888], [-14.295, 6.156, 17.699], [-11.063, 9.634, 17.846], [-15.027, 8.737, 17.314], [-11.91, 12.337, 17.814], [-11.115, 2.47, 17.858], [-8.752, 8.733, 17.29], [-8.036, 6.108, 17.714], [-11.906, 5.194, 17.768], [-15.76, 4.248, 17.683], [-12.672, 7.88, 17.824], [-16.634, 7.021, 17.862], [-13.416, 10.465, 17.817], [-11.509, 3.839, 19.903], [-9.152, 10.084, 19.903], [-8.366, 7.408, 19.903], [-12.294, 6.515, 19.903], [-16.223, 5.623, 19.903], [-13.08, 9.192, 19.903], [-10.723, 1.162, 19.903], [-7.58, 4.731, 19.903], [-9.152, 2.947, 19.903], [-13.08, 2.054, 19.903], [-6.009, 6.515, 19.903], [-9.937, 5.623, 19.903], [-13.866, 4.731, 19.903], [-10.723, 8.3, 19.903], [-14.651, 7.407, 19.903], [-11.509, 10.976, 19.903], [-9.544, 4.285, 21.958], [-13.473, 3.393, 21.958], [-12.687, 0.716, 21.958], [-10.33, 6.961, 21.958], [-14.258, 6.069, 21.958], [-11.116, 9.638, 21.958], [-15.044, 8.746, 21.958], [-11.902, 12.314, 21.958], [-11.116, 2.501, 21.958], [-8.759, 8.746, 21.958], [-7.973, 6.069, 21.958], [-11.901, 5.177, 21.958], [-15.83, 4.285, 21.958], [-12.687, 7.854, 21.958], [-16.615, 6.961, 21.958], [-13.473, 10.53, 21.958]]}, "run_times": ["search of a film's placings with PET-MAD (136 atoms): 192 s on 16 vCPUs (AMD EPYC).", "r²SCAN+rVV10 relaxation of a slab, 5 runs (64 to 136 atoms): 51 to 2,146 s each on 16 vCPUs (AMD EPYC, Intel Xeon).", "r²SCAN+rVV10 levels of a slab (136 atoms): 156 s on 16 vCPUs (AMD EPYC)."]}